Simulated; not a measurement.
{"formula": "Y2N", "space_group": "P-3m1", "property": "orbital make-up of the electronic states", "method": {"name": "r²SCAN+rVV10, with Löwdin's projections of the states", "program": "our DFT code", "known_error": "In our tests on 61 crystals, our DFT code and VASP agreed within 0.05 eV on a centre and 1 point on a share nine times in ten, but another choice of orbitals often changes a share by 10 to 60% of itself, and typically moves a centre by 0.1 eV, or by 0.3 for an early metal's d and 0.7 for a metal's p."}, "notes": ["Our DFT code projects the states on free atoms' orbitals, made orthogonal by Löwdin's method, and our own script averages over energy, so counts and shares are approximate.", "A shell's centre is the mean energy of the middle 80% of its filled states, over all its element's atoms, and its marks are the means around their 10% and 90% points. Its count includes its share of the bonds, so a formally empty shell has one too.", "What a shell has below the lowest energy that is counted, as in the 2s bands of N, O and F, is left out, so its count can be short.", "Energies are from the Fermi level, and states are counted down to −12 eV. A shell may have gaps between its marks, so its centre is a mean and needn't be a level. Weight in a distant band can pull a mark far out, and the centre too.", "Densities of states are of both spins, and are converged to about 5%, except beside narrow peaks and in dips. Those at the Fermi level are averaged over about 0.1 eV, so beside a steep edge they take in its tail.", "The rest of the states lies in shells that aren't named, such as most elements' outer s, or in no orbital, as between the atoms. Most metals' empty p shells aren't projected on, so their neighbours' counts and shares take in part of that weight.", "The d shell of Y is wide enough to take in part of the neighbours' states, so its weight in the filled states and at the Fermi level can be too high."], "caution": "The crystal's structure or ground state is in some doubt; see the notes after the results.", "structure": {"cell": {"a": 3.508, "c": 5.889}, "sites": [["Y", "2d", "1/3", "2/3", 0.2257], ["N", "1a", 0, 0, 0]], "relaxed_in": "r²SCAN+rVV10", "starting_structure": "a calculated one from the Alexandria database"}, "values": {"filled_shells": {"Y 4d": {"electrons_per_atom": 1.8, "centre_eV": -2.08, "lower_mark_eV": -4.4, "upper_mark_eV": -0.3}, "N 2p": {"electrons_per_atom": 4.1, "centre_eV": -3.79, "lower_mark_eV": -4.6, "upper_mark_eV": -3.0}}, "states_at_the_fermi_level_per_eV_per_atom": 0.42, "mean_states_per_eV_per_atom_in_ranges_from_the_fermi_level": {"−1.5 to 0 eV": 0.55, "−0.3 to 0 eV": 0.39, "0 to 0.3 eV": 0.48, "0 to 1.5 eV": 0.61}, "shares_at_the_fermi_level_percent": {"Y 4d": 91, "N 2p": 5, "the rest": 5}, "states_at_the_fermi_level_per_eV_per_atom_of_its_element": {"Y 4d": 0.57, "N 2p": 0.058}}, "ground_state": {"method": "r²SCAN+rVV10", "program": "our DFT code", "energy_above_hull_meV_per_atom": 65, "magnetic_order": "antiferromagnetic"}, "notes_on_the_results": {"notes": ["Within 1.5 eV of the Fermi level the density of states, per eV and atom and averaged over about 0.1 eV, is highest (0.98) at +0.75 eV. It stays above half of that from +0.58 to +1.38 eV. Within 1.5 eV of the Fermi level it is lowest (0.27) at the upper end of that range.", "The remaining notes are on the crystal's structure and ground state.", "Only some starts reach its moments, and DFT often gives such a metal moments that the real one lacks, so this one's may not be real."]}, "run_times": {"this_property": ["Our DFT code, r²SCAN+rVV10 single point with density of states (6 atoms, 432 k-points, 2,904-point k-mesh for the density of states, spin-polarised): 24 s on 16 vCPUs (AMD EPYC)."]}}